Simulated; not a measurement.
{"formula": "C2H5O2N", "space_group": "P3_1", "property": "band gap under pressure", "method": {"name": "r²SCAN+rVV10, from cells of slightly less and more volume with the shape and atoms relaxed, at 0 K", "program": "dft", "known_error": "In our tests of r²SCAN on nine mostly stiff crystals without moments, the gap's dE/d ln V was on average 1.0 eV from the measured one and its dE/dP 7 meV per GPa, though a soft crystal's error per GPa can be many times that."}, "notes": ["Its molecules, chains or layers are only weakly bound to one another, so the modulus, and any slope per GPa, is rough.", "The remaining notes are on the crystal's structure and ground state.", "In a crystal of molecules, the gap in r²SCAN+rVV10 was typically 35 to 45% narrower than by G₀W₀ in our tests."], "values": {"gap_slope_with_pressure_meV_per_GPa": -36.7, "gap_slope_with_log_volume_eV": 1.15, "least_direct_gap_slope_with_log_volume_eV": 1.04, "hydrostatic_bulk_modulus_GPa": 31.2}, "structure": {"cell": {"a": 6.888, "c": 5.458}, "sites": [["C", "3a", -0.0024, 0.3924, 0], ["C", "3a", 0.4264, 0.0284, 0.9434], ["H", "3a", 0.0178, 0.2507, 0.593], ["H", "3a", 0.076, 0.5666, 0.3499], ["H", "3a", 0.0981, 0.8057, 0.0228], ["H", "3a", 0.1552, 0.0742, 0.0123], ["H", "3a", 0.5478, 0.2031, 0.9843], ["O", "3a", 0.0137, 0.232, 0.9111], ["O", "3a", 0.456, 0.4485, 0.2118], ["N", "3a", 0.0295, 0.2445, 0.402]], "relaxed_in": "r²SCAN+rVV10", "starting_structure": "a measured one from the Crystallography Open Database"}, "ground_state": {"method": "r²SCAN+rVV10", "program": "dft", "energy_above_hull_meV_per_atom": 89, "band_gap_eV": 5.52, "magnetic_order": "none"}, "notes_on_the_results": {"notes": ["With 2% less and more volume (steps of 0.02 in ln V), and the shape and atoms relaxed, the pressure changes by +0.66 and −0.59 GPa, which is a bulk modulus of 31.2 GPa. Each 1% of volume changes a by 0.40% and c by 0.19%.", "The r²SCAN+rVV10 gap changes by −25 meV when squeezed and by +21 meV when stretched, so dE/d ln V is 1.15 eV and dE/dP is −36.7 meV per GPa.", "The least direct gap changes by −23 meV when squeezed and by +19 meV when stretched, so its dE/d ln V is 1.04 eV and its dE/dP is −33.4 meV per GPa."]}, "run_times": {"this_property": ["r²SCAN+rVV10 relaxation in a fixed cell, 5 runs (30 atoms, 180 k-points): from 10 s (5 steps) to 28 s (8 steps) on 16 vCPUs, summing to 94 s.", "r²SCAN+rVV10 single point with band energies, 3 runs (30 atoms, 48 k-points, bands at 24 k-points): 4 to 9 s each on 16 vCPUs, summing to 17 s.", "Together these used 30 vCPU-minutes."]}}